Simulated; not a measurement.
{"formula": "MgS", "space_group": "F-43m", "property": "band gap", "method": {"name": "HSE06, without phonons or spin–orbit coupling, but for the values that name the coupling", "program": "dft"}, "structure": {"cell": {"a": 5.663}, "sites": [["Mg", "4a", 0, 0, 0], ["S", "4c", 0.25, 0.25, 0.25]], "relaxed_in": "r²SCAN", "starting_structure": "a calculated one from the Open Quantum Materials Database"}, "values": {"band_gap_eV": 4.53, "gap_type": "direct", "valence_top_at": "Γ", "conduction_bottom_at": "Γ", "least_direct_gap_eV": 4.53, "band_gap_with_spin_orbit_eV": 4.5}, "ground_state": {"method": "r²SCAN", "program": "dft", "energy_above_hull_meV_per_atom": 31, "band_gap_eV": 4.14, "magnetic_order": "none"}, "notes_on_the_results": {"notes": ["The gap with spin–orbit coupling is HSE06's, less the 0.03 eV that the coupling takes from the gap in r²SCAN on this structure.", "The remaining notes are on the crystal's structure and ground state.", "The crystal lies 31 meV per atom above another structure of this formula, a measured one (COD 9008672) in space group Fm-3m."], "on_the_method": {"known_error": "In our tests on crystals other than halides to which it gave 4 to 6 eV, HSE06 missed 14 measured band gaps by 0.4 eV on average, nearly always too narrow, and 28 edges of absorption by as much, either way."}}, "run_times": {"this_property": ["HSE06 single point with band energies (2 atoms, 5×5×5 k-mesh, bands at 2 k-points): 4 s on 16 vCPUs (AMD EPYC).", "r²SCAN+SOC single point with band energies (2 atoms, 6×6×6 k-mesh, with a search for the band edges): 10 s on 4 vCPUs (Intel Xeon).", "Together these used 1.7 vCPU-minutes.", "Of these, the runs added for a study of the band edges with spin–orbit coupling used 40 vCPU-seconds."]}}